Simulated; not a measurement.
{"formula": "VSe2", "space_group": "P-3m1", "property": "the elastic constants, and the bulk, shear and Young's moduli", "method": {"name": "small strains, starting from the crystal as relaxed in vdW-DF3-opt2", "program": "VASP 6.6.1", "run_in": "vdW-DF3-opt2", "as_run": ["VASP strained the relaxed crystal, in vdW-DF3-opt2."], "by_quantity": ["bulk modulus: vdW-DF3-opt2, Hill's mean"], "in_general": "The cell is strained slightly along each independent direction, its atoms are relaxed, and the elastic constants are read from the stresses, in the ground state's own method and magnetic order. The moduli are Hill's means for a dense polycrystal at 0 K. They say how a perfect crystal gives at first, and nothing of when it yields or breaks. Our DFT code, VASP or ABINIT gives the forces and stresses, and our own scripts fit the constants to them. Outside our DFT code they also relax the atoms, and they correct VASP's stress for its cutoff.", "caveats": ["The ground state's runs didn't search the filling of the open d or f shell, so a state of lower energy, perhaps with a gap, may have been missed."]}, "notes": ["VASP strained the relaxed crystal, in vdW-DF3-opt2."], "caution": "Some of these results are doubtful; see the notes after them.", "structure": {"cell": {"a": 3.328, "c": 6.104}, "sites": [["V", "1a", 0, 0, 0], ["Se", "2d", "1/3", "2/3", 0.2571]], "relaxed_in": "vdW-DF3-opt2", "starting_structure": "a calculated one from the Materials Project"}, "values": {"bulk_modulus_in_GPa": 43, "shear_modulus_in_GPa": 30, "Young's_modulus_in_GPa": 73}, "notes_on_the_results": {"notes": ["Elastic constants in GPa (atoms relaxed under strains of about 2%, x along a and y in the plane of a and b): C₁₁ = 132, C₁₂ = 22.3, C₁₃ = 21.2, C₃₃ = 45.6, C₄₄ = 19.0, C₁₄ = −7.5.", "A polycrystal, by Hill's mean: bulk modulus 43.5 GPa, shear modulus 30.1 GPa, Young's modulus 73.4 GPa, Poisson's ratio 0.22. The crystal is so anisotropic that the mean is only a rough guide, since Reuss's and Voigt's bounds put the shear modulus between 25.3 and 34.9 GPa."]}, "run_times": {"this_calculation": ["The learned potential PET-OMat, finite-difference Hessian to precondition DFT's relaxation, 5 runs (3 atoms): 8 to 9 s each on 4 vCPUs (Intel Xeon), summing to 41 s.", "VASP, vdW-DF3-opt2 relaxation in a fixed cell for the elastic constants, 5 runs (3 atoms, 5,808 k-points, spin-polarised): from 2.4 min (2 steps) to 75 min (3 steps) on 16 vCPUs, summing to 2.3 h.", "Together these used 36 vCPU-hours."]}}